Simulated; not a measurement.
{"material": "Mo₀.₅W₀.₅S₂ on MoSe₂", "family": "stacked monolayers of transition-metal dichalcogenides", "design": {"first": "MoSe2", "second": "Mo0.5W0.5S2"}, "what": "The band offsets of one monolayer on another. The barrier for an electron is the second sheet's conduction edge less the first's, and for a hole the first's valence edge less the second's. Where a sheet's two faces are of different elements, the one named last faces the other sheet. A polar sheet's free structure may be given either way up. No sheet's stability was tested. Structures are Cartesian, in Å.", "method": "Each free sheet is relaxed in r²SCAN+rVV10 within its structure type, after a rough relaxation in PBEsol. Its band edges against the vacuum are HSE06's, with r²SCAN's shift by spin–orbit coupling. A slightly strained common cell, relaxed in r²SCAN+rVV10, adds the dipole that joining makes. It stands for a twisted or incommensurate stack, on which the spacing and binding depend. The sheets' mixing of states and screening of each other are left out, as are excitons, and an alloy is one ordered cell. All is in VASP, without spin polarisation.", "check_against_measurements": {"summary": "Five measured barriers for electrons, all between dichalcogenides of Mo, W or Pt, were missed by 0.07 eV on average, and the difference between two that share a sheet by 0.13 eV, against 0.29 for predicting no change. Three are differences of excitons' energies that neglect their binding, so are probably too small (Baranowski 2017, Catanzaro 2023, Zhao 2024), one is converted from a valence offset (Li 2021, with Goryca 2019's gaps), and the only one from tunnelling spectra was missed by 0.26 eV (Zhang 2025). No polar sheet, no sheet of Zr, Hf or Pd, and no gap or binding energy was checked.", "properties": {"barrier for electrons": {"bar": "missed, with only five measured junctions and four independent changes, where it asks for six of each (their error in a change was 0.13 eV, against 0.29 for predicting none)", "least_change_taken_as_resolved": "0.3 eV"}}, "failed": {"barrier for holes": "an error in a change of 1.12 eV, against a bar of 0.35 and 1.07 for predicting no change, mostly through three doubtful measurements among nine"}}, "caution": "Some of these results are doubtful; see the notes after them.", "first": {"name": "MoSe2", "formula": "MoSe2", "structure_type": "trigonal prisms, like MoS₂", "edges_against_the_facing_vacuum_eV": {"r2SCAN": {"valence": -5.551, "conduction": -3.987}, "HSE06": {"valence": -5.744, "conduction": -3.84}, "HSE06_with_spin_orbit_shift": {"valence": -5.643, "conduction": -3.849}}, "edges_in_this_cell's_zone": ["K", "K"], "gap_eV": 1.795, "least_direct_gap_eV": 1.795, "vacuum_rise_from_far_to_facing_side_eV": 0.0, "before_relaxing": {"symbols": ["Se", "Mo", "Se"], "cell": [[3.3536, 0.0, 0.0], [-1.6768, 2.904303, 0.0], [0.0, 0.0, 17.349461]], "positions": [[-0.0, 1.936202, 7.0], [0.0, 0.0, 8.674731], [-0.0, 1.936202, 10.349461]]}, "relaxed": {"symbols": ["Se", "Mo", "Se"], "cell": [[3.307754, 0.0, 0.0], [-1.653877, 2.864599, 0.0], [0.0, 0.0, 17.318361]], "positions": [[-0.0, 1.909733, 7.0], [-0.0, 0.0, 8.65918], [-0.0, 1.909733, 10.318361]]}}, "second": {"name": "Mo0.5W0.5S2", "formula": "MoWS4", "structure_type": "trigonal prisms, with the metals ordered in a 2×2 cell", "edges_against_the_facing_vacuum_eV": {"r2SCAN": {"valence": -6.015, "conduction": -4.175}, "HSE06": {"valence": -6.237, "conduction": -4.026}, "HSE06_with_spin_orbit_shift": {"valence": -6.098, "conduction": -4.047}}, "edges_in_this_cell's_zone": ["K", "K"], "gap_eV": 2.051, "least_direct_gap_eV": 2.051, "vacuum_rise_from_far_to_facing_side_eV": 0.0, "before_relaxing": {"symbols": ["S", "Mo", "S", "S", "Mo", "S", "S", "W", "S", "S", "W", "S"], "cell": [[6.3142, 0.0, 0.0], [-3.1571, 5.468258, 0.0], [0.0, 0.0, 17.153204]], "positions": [[-0.0, 1.822753, 7.0], [0.0, 0.0, 8.576602], [-0.0, 1.822753, 10.153204], [-1.57855, 4.556881, 7.0], [-1.57855, 2.734129, 8.576602], [-1.57855, 4.556881, 10.153204], [3.1571, 1.822753, 7.0], [3.1571, 0.0, 8.576602], [3.1571, 1.822753, 10.153204], [1.57855, 4.556881, 7.0], [1.57855, 2.734129, 8.576602], [1.57855, 4.556881, 10.153204]]}, "relaxed": {"symbols": ["S", "Mo", "S", "S", "Mo", "S", "S", "W", "S", "S", "W", "S"], "cell": [[6.349885, 0.000298, 0.0], [-3.174685, 5.498715, 0.0], [0.0, 0.0, 17.119215]], "positions": [[0.002468, 1.83433, 7.0], [0.004849, 0.0028, 8.559608], [0.002468, 1.83433, 10.119215], [-1.584874, 4.583688, 7.0], [-1.582493, 2.752157, 8.559608], [-1.584874, 4.583688, 10.119215], [3.172849, 1.831845, 7.001734], [-0.004997, 5.49583, 8.559608], [3.172849, 1.831845, 10.117481], [1.585507, 4.581203, 7.001734], [1.582345, 2.746472, 8.559608], [1.585507, 4.581203, 10.117481]]}}, "alignment": "type II, with electrons in Mo₀.₅W₀.₅S₂ and holes in MoSe₂, 1.58 eV apart", "barriers_from_first_into_second_eV": {"electron": -0.217, "hole": 0.473}, "stack": {"principal_strains": [[0.0079, 0.0079], [-0.0077, -0.0078]], "spacing_A": 3.499, "rigid_binding_meV_per_A2": 17.54, "rise_of_second_sheet_by_the_dipole_eV": -0.018, "before_relaxing": {"symbols": ["Se", "Mo", "Se", "Se", "Mo", "Se", "Se", "Mo", "Se", "Se", "Mo", "Se", "Se", "Mo", "Se", "Se", "Mo", "Se", "Se", "Mo", "Se", "Se", "Mo", "Se", "Se", "Mo", "Se", "Se", "Mo", "Se", "Se", "Mo", "Se", "Se", "Mo", "Se", "Se", "Mo", "Se", "Se", "Mo", "Se", "Se", "Mo", "Se", "Se", "Mo", "Se", "Se", "Mo", "Se", "Se", "Mo", "Se", "Se", "Mo", "Se", "Se", "Mo", "Se", "Se", "Mo", "Se", "Se", "Mo", "Se", "Se", "Mo", "Se", "Se", "Mo", "Se", "Se", "Mo", "Se", "S", "Mo", "S", "S", "Mo", "S", "S", "W", "S", "S", "W", "S", "S", "Mo", "S", "S", "Mo", "S", "S", "W", "S", "S", "W", "S", "S", "Mo", "S", "S", "Mo", "S", "S", "W", "S", "S", "W", "S", "S", "Mo", "S", "S", "Mo", "S", "S", "W", "S", "S", "W", "S", "S", "Mo", "S", "S", "Mo", "S", "S", "W", "S", "S", "W", "S", "S", "Mo", "S", "S", "Mo", "S", "S", "W", "S", "S", "W", "S", "S", "Mo", "S", "S", "Mo", "S", "S", "W", "S", "S", "W", "S"], "cell": [[16.670202, 0.0, 0.0], [-8.334807, 14.436082, 0.0], [0.0, 0.0, 23.776576]], "positions": [[3.9e-05, 1.924811, 7.0], [0.0, 0.0, 8.65918], [3.9e-05, 1.924811, 10.318361], [-1.666922, 4.812028, 7.0], [-1.666961, 2.887216, 8.65918], [-1.666922, 4.812028, 10.318361], [-3.333883, 7.699244, 7.0], [-3.333923, 5.774433, 8.65918], [-3.333883, 7.699244, 10.318361], [-5.000845, 10.58646, 7.0], [-5.000884, 8.661649, 8.65918], [-5.000845, 10.58646, 10.318361], [-6.667806, 13.473676, 7.0], [-6.667845, 11.548865, 8.65918], [-6.667806, 13.473676, 10.318361], [3.33408, 1.924811, 7.0], [3.33404, 0.0, 8.65918], [3.33408, 1.924811, 10.318361], [1.667118, 4.812028, 7.0], [1.667079, 2.887216, 8.65918], [1.667118, 4.812028, 10.318361], [0.000157, 7.699244, 7.0], [0.000118, 5.774433, 8.65918], [0.000157, 7.699244, 10.318361], [-1.666804, 10.58646, 7.0], [-1.666844, 8.661649, 8.65918], [-1.666804, 10.58646, 10.318361], [-3.333766, 13.473676, 7.0], [-3.333805, 11.548865, 8.65918], [-3.333766, 13.473676, 10.318361], [6.66812, 1.924811, 7.0], [6.668081, 0.0, 8.65918], [6.66812, 1.924811, 10.318361], [5.001159, 4.812028, 7.0], [5.00112, 2.887216, 8.65918], [5.001159, 4.812028, 10.318361], [3.334198, 7.699244, 7.0], [3.334158, 5.774433, 8.65918], [3.334198, 7.699244, 10.318361], [1.667236, 10.58646, 7.0], [1.667197, 8.661649, 8.65918], [1.667236, 10.58646, 10.318361], [0.000275, 13.473676, 7.0], [0.000236, 11.548865, 8.65918], [0.000275, 13.473676, 10.318361], [10.002161, 1.924811, 7.0], [10.002121, 0.0, 8.65918], [10.002161, 1.924811, 10.318361], [8.335199, 4.812028, 7.0], [8.33516, 2.887216, 8.65918], [8.335199, 4.812028, 10.318361], [6.668238, 7.699244, 7.0], [6.668199, 5.774433, 8.65918], [6.668238, 7.699244, 10.318361], [5.001277, 10.58646, 7.0], [5.001237, 8.661649, 8.65918], [5.001277, 10.58646, 10.318361], [3.334315, 13.473676, 7.0], [3.334276, 11.548865, 8.65918], [3.334315, 13.473676, 10.318361], [13.336201, 1.924811, 7.0], [13.336162, 0.0, 8.65918], [13.336201, 1.924811, 10.318361], [11.66924, 4.812028, 7.0], [11.6692, 2.887216, 8.65918], [11.66924, 4.812028, 10.318361], [10.002278, 7.699244, 7.0], [10.002239, 5.774433, 8.65918], [10.002278, 7.699244, 10.318361], [8.335317, 10.58646, 7.0], [8.335278, 8.661649, 8.65918], [8.335317, 10.58646, 10.318361], [6.668356, 13.473676, 7.0], [6.668317, 11.548865, 8.65918], [6.668356, 13.473676, 10.318361], [9.237919, 6.700093, 16.776576], [9.830542, 8.418139, 15.216968], [9.237919, 6.700093, 13.657361], [9.833219, 3.606646, 16.776576], [10.425843, 5.324694, 15.216968], [9.833219, 3.606646, 13.657361], [6.26625, 7.732229, 16.774842], [8.055712, 3.264584, 15.216968], [6.26625, 7.732229, 13.659095], [6.861551, 4.638783, 16.774842], [7.460411, 6.35803, 15.216968], [6.861551, 4.638783, 13.659095], [10.428521, 0.5132, 16.776576], [11.021145, 2.231247, 15.216968], [10.428521, 0.5132, 13.657361], [2.689015, 11.855836, 16.776576], [3.281639, 13.573883, 15.216968], [2.689015, 11.855836, 13.657361], [7.456853, 1.545337, 16.774842], [0.911508, 11.513773, 15.216968], [7.456853, 1.545337, 13.659095], [-0.282653, 12.887972, 16.774842], [8.651014, 0.171138, 15.216968], [-0.282653, 12.887972, 13.659095], [3.284317, 8.76239, 16.776576], [3.876941, 10.480437, 15.216968], [3.284317, 8.76239, 13.657361], [3.879618, 5.668944, 16.776576], [4.472242, 7.386991, 15.216968], [3.879618, 5.668944, 13.657361], [0.312648, 9.794527, 16.774842], [2.10211, 5.326881, 15.216968], [0.312648, 9.794527, 13.659095], [0.907949, 6.70108, 16.774842], [1.50681, 8.420328, 15.216968], [0.907949, 6.70108, 13.659095], [4.474919, 2.575498, 16.776576], [5.067543, 4.293544, 15.216968], [4.474919, 2.575498, 13.657361], [-3.264586, 13.918133, 16.776576], [5.662844, 1.200099, 15.216968], [-3.264586, 13.918133, 13.657361], [1.503251, 3.607635, 16.774842], [-5.042094, 13.576071, 15.216968], [1.503251, 3.607635, 13.659095], [2.098552, 0.514188, 16.774842], [2.697412, 2.233436, 15.216968], [2.098552, 0.514188, 13.659095], [-2.669285, 10.824687, 16.776576], [-2.076661, 12.542734, 15.216968], [-2.669285, 10.824687, 13.657361], [-2.073984, 7.731241, 16.776576], [-1.48136, 9.449289, 15.216968], [-2.073984, 7.731241, 13.657361], [-5.640953, 11.856824, 16.774842], [-3.851491, 7.389179, 15.216968], [-5.640953, 11.856824, 13.659095], [11.62455, 8.763378, 16.774842], [-4.446792, 10.482625, 15.216968], [11.62455, 8.763378, 13.659095], [-1.478682, 4.637795, 16.776576], [-0.886058, 6.355842, 15.216968], [-1.478682, 4.637795, 13.657361], [15.786821, 1.544349, 16.776576], [-0.290757, 3.262396, 15.216968], [15.786821, 1.544349, 13.657361], [12.219852, 5.669932, 16.774842], [14.009313, 1.202287, 15.216968], [12.219852, 5.669932, 13.659095], [12.815152, 2.576486, 16.774842], [13.414013, 4.295733, 15.216968], [12.815152, 2.576486, 13.659095], [8.047316, 12.886985, 16.776576], [8.63994, 14.605031, 15.216968], [8.047316, 12.886985, 13.657361], [8.642617, 9.793538, 16.776576], [9.235241, 11.511586, 15.216968], [8.642617, 9.793538, 13.657361], [5.075648, 13.919121, 16.774842], [6.865109, 9.451476, 15.216968], [5.075648, 13.919121, 13.659095], [5.670948, 10.825675, 16.774842], [6.269809, 12.544922, 15.216968], [5.670948, 10.825675, 13.659095]]}, "relaxed": {"symbols": ["Se", "Mo", "Se", "Se", "Mo", "Se", "Se", "Mo", "Se", "Se", "Mo", "Se", "Se", "Mo", "Se", "Se", "Mo", "Se", "Se", "Mo", "Se", "Se", "Mo", "Se", "Se", "Mo", "Se", "Se", "Mo", "Se", "Se", "Mo", "Se", "Se", "Mo", "Se", "Se", "Mo", "Se", "Se", "Mo", "Se", "Se", "Mo", "Se", "Se", "Mo", "Se", "Se", "Mo", "Se", "Se", "Mo", "Se", "Se", "Mo", "Se", "Se", "Mo", "Se", "Se", "Mo", "Se", "Se", "Mo", "Se", "Se", "Mo", "Se", "Se", "Mo", "Se", "Se", "Mo", "Se", "S", "Mo", "S", "S", "Mo", "S", "S", "W", "S", "S", "W", "S", "S", "Mo", "S", "S", "Mo", "S", "S", "W", "S", "S", "W", "S", "S", "Mo", "S", "S", "Mo", "S", "S", "W", "S", "S", "W", "S", "S", "Mo", "S", "S", "Mo", "S", "S", "W", "S", "S", "W", "S", "S", "Mo", "S", "S", "Mo", "S", "S", "W", "S", "S", "W", "S", "S", "Mo", "S", "S", "Mo", "S", "S", "W", "S", "S", "W", "S", "S", "Mo", "S", "S", "Mo", "S", "S", "W", "S", "S", "W", "S"], "cell": [[16.670202, 0.0, 0.0], [-8.334807, 14.436082, 0.0], [0.0, 0.0, 23.939689]], "positions": [[7.6e-05, 1.924639, 7.00045], [0.000198, -0.000248, 8.652729], [0.004093, 1.927217, 10.302291], [-1.66692, 4.812077, 7.0], [-1.666256, 2.886542, 8.650388], [-1.668648, 4.813425, 10.295724], [-3.333823, 7.699145, 7.000432], [13.334608, 5.774708, 8.650514], [-3.337724, 7.699472, 10.305304], [-5.000852, 10.586616, 7.000457], [-5.000955, 8.661908, 8.650708], [-4.999339, 10.584148, 10.306153], [-6.667935, 13.473724, 7.000765], [-6.667222, 11.549221, 8.651966], [-6.667892, 13.472178, 10.306354], [3.33388, 1.924629, 7.000489], [3.33293, -0.000167, 8.651546], [3.332333, 1.924872, 10.305733], [1.66705, 4.812228, 7.000417], [1.667539, 2.888151, 8.65111], [1.668698, 4.814828, 10.304725], [0.000264, 7.699387, 7.000697], [0.000695, 5.77563, 8.651094], [-0.002138, 7.700783, 10.305313], [-1.666533, 10.586303, 7.000449], [-1.667194, 8.661162, 8.651837], [-1.663703, 10.585633, 10.303044], [-3.333833, 13.473644, 7.000111], [-3.333303, 11.547158, 8.65056], [-3.334306, 13.469848, 10.297152], [6.668222, 1.924854, 7.000377], [6.667853, 0.000565, 8.650385], [6.66321, 1.92674, 10.301414], [5.001361, 4.811972, 7.000417], [4.999899, 2.887238, 8.650839], [5.001473, 4.810256, 10.306265], [3.334094, 7.699362, 7.000519], [3.334857, 5.773834, 8.650914], [3.334759, 7.694466, 10.303525], [1.66705, 10.586267, 7.000712], [1.667065, 8.661546, 8.652791], [1.668459, 10.58703, 10.306428], [0.000242, 13.47373, 7.000206], [0.001053, 11.548967, 8.651592], [0.002838, 13.477973, 10.299016], [10.00212, 1.925116, 7.000645], [10.003224, 0.001037, 8.650756], [10.001975, 1.924428, 10.306178], [8.335319, 4.811898, 7.00079], [8.335122, 2.887572, 8.652528], [8.336408, 4.812794, 10.306534], [6.668323, 7.699176, 7.000092], [6.668775, 5.773175, 8.651346], [6.671569, 7.699049, 10.296804], [5.00116, 10.586351, 7.00022], [5.000714, 8.660892, 8.65061], [4.996783, 10.585519, 10.299512], [3.334286, 13.473656, 7.000391], [3.333063, 11.549338, 8.65103], [3.334291, 13.474224, 10.307373], [13.336297, 1.924803, 7.000292], [13.336244, -0.001152, 8.650875], [13.338916, 1.92057, 10.301066], [11.66897, 4.811916, 7.000494], [11.669249, 2.886353, 8.651645], [11.667678, 4.808751, 10.302916], [10.002141, 7.699154, 7.000432], [10.001971, 5.774737, 8.652281], [10.004581, 7.702488, 10.304939], [8.335336, 10.586721, 7.000387], [8.336417, 8.66272, 8.650521], [8.333696, 10.590107, 10.301285], [6.668622, 13.473599, 7.000642], [6.667406, 11.549432, 8.651233], [6.666546, 13.474252, 10.306141], [9.238786, 6.699429, 16.937862], [9.831532, 8.416455, 15.370037], [9.237189, 6.698032, 13.799844], [9.834314, 3.607333, 16.938121], [10.426506, 5.324603, 15.368842], [9.835003, 3.607933, 13.797528], [6.264875, 7.73165, 16.937442], [8.056215, 3.264731, 15.368613], [6.261562, 7.732875, 13.809033], [6.861091, 4.638367, 16.936344], [7.459809, 6.357197, 15.369846], [6.858252, 4.638472, 13.800325], [10.429415, 0.513094, 16.937543], [11.020151, 2.231553, 15.369532], [10.429114, 0.511487, 13.798441], [2.689929, 11.855786, 16.938447], [3.281898, 13.573537, 15.369247], [2.690821, 11.856521, 13.797799], [7.456702, 1.545221, 16.937008], [0.911837, 11.512795, 15.369476], [7.459291, 1.542379, 13.804734], [-0.283576, 12.887458, 16.937305], [8.651246, 0.169838, 15.370396], [-0.284858, 12.884548, 13.806163], [3.284935, 8.762606, 16.938494], [3.877955, 10.4814, 15.369937], [3.286121, 8.765115, 13.801452], [3.879825, 5.669297, 16.938395], [4.470764, 7.387133, 15.370809], [3.878597, 5.669877, 13.797156], [0.312103, 9.79489, 16.936222], [2.101808, 5.326031, 15.369277], [0.31027, 9.794043, 13.80087], [0.907015, 6.700632, 16.936168], [1.506291, 8.420497, 15.368738], [0.908378, 6.698328, 13.801652], [4.47605, 2.576517, 16.937827], [5.067564, 4.294722, 15.369389], [4.477772, 2.577593, 13.799383], [-3.264081, 13.918185, 16.938847], [5.664202, 1.201311, 15.371195], [-3.262721, 13.921234, 13.807235], [1.502681, 3.607442, 16.936769], [-5.04299, 13.576411, 15.369626], [1.503348, 3.605013, 13.801204], [2.097222, 0.513793, 16.935961], [2.697543, 2.233154, 15.369637], [2.097881, 0.51638, 13.800499], [-2.668344, 10.825099, 16.938656], [-2.077058, 12.542498, 15.371669], [-2.672004, 10.826522, 13.800653], [-2.0728, 7.731552, 16.937693], [-1.48142, 9.450159, 15.369302], [-2.072068, 7.732459, 13.799847], [-5.641915, 11.856624, 16.936527], [-3.851083, 7.390075, 15.369579], [-5.64257, 11.857162, 13.800619], [-5.046245, 8.763056, 16.936347], [-4.447999, 10.482553, 15.369387], [-5.045859, 8.762129, 13.798859], [-1.47765, 4.637848, 16.939689], [-0.88506, 6.356165, 15.370359], [-1.476509, 4.636592, 13.807591], [-0.882407, 1.543737, 16.938718], [-0.290037, 3.26102, 15.371055], [-0.885865, 1.542862, 13.802367], [12.218661, 5.670157, 16.936867], [14.00778, 1.202602, 15.370457], [12.22173, 5.673133, 13.802694], [12.813995, 2.577135, 16.937144], [13.413394, 4.296364, 15.371624], [12.81169, 2.578879, 13.805944], [8.04807, 12.887505, 16.938251], [0.304786, 0.168479, 15.368626], [8.049381, 12.886016, 13.797743], [8.643975, 9.79413, 16.938313], [9.235608, 11.511585, 15.369303], [8.644848, 9.789459, 13.803869], [5.074504, 13.918641, 16.936131], [6.864947, 9.451292, 15.372239], [5.073416, 13.919645, 13.800031], [5.670421, 10.826259, 16.937489], [6.270581, 12.546258, 15.369722], [5.674482, 10.827414, 13.805983]]}}, "notes_on_the_results": {"warnings": ["One barrier is too near zero for this method to settle the type of alignment."]}, "run_times": ["r²SCAN+rVV10 relaxation of a free sheet in VASP, on 10×10 k-points (3 atoms): 293 s on 16 vCPUs (Intel Xeon).", "r²SCAN and HSE06 bands of a free sheet in VASP, on 18×18 k-points (3 atoms): 258 s on 16 vCPUs (Intel Xeon).", "r²SCAN bands of a free sheet with spin–orbit coupling in VASP, on 36×36 k-points (3 atoms): 449 s on 16 vCPUs (Intel Xeon).", "r²SCAN+rVV10 relaxation of a free sheet in VASP, on 5×5 k-points (12 atoms): 887 s on 16 vCPUs (AMD EPYC).", "r²SCAN and HSE06 bands of a free sheet in VASP, on 6×6 k-points (12 atoms): 373 s on 60 vCPUs (Intel Xeon).", "r²SCAN bands of a free sheet with spin–orbit coupling in VASP, on 6×6 k-points (12 atoms): 262 s on 60 vCPUs (Intel Xeon).", "r²SCAN+rVV10 search for the stack's spacing in VASP, on 2×2 k-points (159 atoms): 8,756 s on 60 vCPUs (AMD EPYC).", "r²SCAN+rVV10 relaxation of the stack in VASP, on 2×2 k-points (159 atoms): 7,631 s on 60 vCPUs (AMD EPYC).", "r²SCAN+rVV10 energy and dipole of the stack in VASP, on 2×2 k-points (159 atoms): 3,047 s on 60 vCPUs (AMD EPYC).", "r²SCAN+rVV10 energy and dipole of the stack's lower sheet in VASP, on 2×2 k-points (75 atoms): 2,479 s on 60 vCPUs (AMD EPYC).", "r²SCAN+rVV10 energy and dipole of the stack's upper sheet in VASP, on 2×2 k-points (84 atoms): 2,885 s on 60 vCPUs (AMD EPYC)."]}